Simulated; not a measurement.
{"formula": "Cs6NbF12", "space_group": "R-3", "property": "band gap", "method": {"name": "HSE06, without phonons or spin–orbit coupling", "program": "dft", "known_error": "In our tests HSE06 and r²SCAN disagreed on which magnets are half-metals, as on Co₂MnSi and Co₂FeSi, and we have no test of one spin's gap against measurement."}, "notes": ["HSE06 exaggerates a metal's splitting of the spins, and can make a half-metal of one that really has no such gap, or no moments.", "The calculation keeps the crystal's symmetry, so it could miss a gap that needs orbitals or charges to order, or atoms to pair.", "The remaining notes are on the crystal's structure and ground state.", "r²SCAN can give a metal moments that are too large, or that the real one lacks, and can choose the wrong order."], "caution": "The crystal's structure or ground state is in some doubt; see the notes after the results.", "values": {"band_gap_eV": 0.0, "gap_of_one_spin_eV": 5.14, "sizes_of_the_largest_moments_within_atomic_spheres_μB": {"F": 0.15}}, "structure": {"cell": {"a": 12.73, "c": 11.662}, "sites": [["Cs", "18f", 0.0255, 0.2336, 0.6462], ["Nb", "3a", 0, 0, 0], ["F", "18f", 0.0172, 0.1305, 0.9062], ["F", "18f", 0.0187, 0.2252, 0.3967]], "relaxed_in": "r²SCAN", "starting_structure": "a calculated one from the Alexandria database"}, "ground_state": {"method": "r²SCAN", "program": "dft", "energy_above_hull_meV_per_atom": 100, "band_gap_eV": 0.0, "magnetic_order": "ferromagnetic", "kind_of_order_is_decided_in_this_method": false}, "notes_on_the_results": {"notes": ["The bands touch, cross or nearly do, so any gap is under 0.05 eV.", "The band edges aren't followed once the gap has closed, so how far the bands overlap or have crossed is unknown.", "It is a half-metal in HSE06: the majority spin has a gap of 5.14 eV, with the Fermi level about 0.9 eV above the gap's lower edge.", "In r²SCAN it is a half-metal too.", "The remaining notes are on the crystal's structure and ground state.", "The magnetic order is undecided, since the lowest states are too close to rank with confidence.", "The ground state's Fermi level lies about 0.1 eV below a gap of about 3.2 eV, with 1 hole between them for every 19 atoms. The crystal's carriers and moments are those of holes in its anions' p bands. A functional without exact exchange spreads such holes too far, and so can a hybrid on the same symmetric structure. A real crystal would probably trap them, on single anions or in bonds between two, and not be a magnetic metal."]}, "run_times": {"this_property": ["HSE06 single point with band energies (19 atoms, 54 k-points, bands at 5 k-points, spin-polarised): 1.7 min on 32 vCPUs (Intel Xeon).", "PBEsol+U single point (19 atoms, 2×2×2 k-mesh, spin-polarised): 11 s on 4 vCPUs (Intel Xeon).", "HSE06 single point (19 atoms, 54 k-points, spin-polarised): 47 s on 32 vCPUs (Intel Xeon).", "Together these used 79 vCPU-minutes."]}}